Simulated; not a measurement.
{"formula": "Ta4Co4Si7", "space_group": "I4/mmm", "property": "Bader charges", "method": {"name": "r²SCAN, with Bader's analysis of the density", "program": "our DFT code", "known_error": "In our tests on over 100 crystals, our DFT code's and VASP's mean charges of an element differed by 0.01 e in the median, and by about 0.3 e at most, in perchlorates, where our DFT code's match a calculation with all the electrons."}, "notes": ["Sites are numbered by element in the order of the structure's list, and are given only where an element's atoms differ by 0.05 e or more.", "A Bader charge is not an oxidation state: in a salt it's usually smaller, and in an alloy it also counts how the atoms share the space.", "Our own script averages the atoms' charges, and gives any maximum of the density on a bond between two like atoms of a non-metal or metalloid to those atoms.", "Electrons between the atoms, as in an electride, count as an atom's unless the density has a maximum there.", "The values leave out spin–orbit coupling."], "caution": "The crystal's structure or ground state is in some doubt; see the notes after the results.", "structure": {"cell": {"a": 12.452, "c": 4.933}, "sites": [["Ta", "8h", 0.3663, 0.3663, 0], ["Ta", "8i", 0.1905, 0, 0], ["Co", "16k", 0.1489, 0.6489, 0.25], ["Si", "4e", 0, 0, 0.2509], ["Si", "8h", 0.2092, 0.2092, 0], ["Si", "8i", 0.4055, 0, 0], ["Si", "8j", 0.2007, 0.5, 0]], "relaxed_in": "r²SCAN", "starting_structure": "a calculated one from the Materials Project"}, "values": {"mean_charges_e": {"Ta": 1.07, "Co": -0.73, "Si": -0.2}, "charges_of_unlike_sites_e": {"Si1": -1.15, "Si2": -0.31, "Si3": 0.27, "Si4": -0.07}, "mean_basin_volumes_Å3": {"Ta": 13.9, "Co": 11.6, "Si": 12.8}}, "ground_state": {"method": "r²SCAN", "program": "our DFT code", "energy_above_hull_meV_per_atom": 0, "magnetic_order": "antiferromagnetic", "kind_of_order_is_decided_in_this_method": false}, "notes_on_the_results": {"notes": ["The remaining notes are on the crystal's structure and ground state.", "The magnetic order is undecided, since the lowest states are too close to rank with confidence. DFT often gives a metal weak moments that the real one lacks, so this one's may not be real."]}, "run_times": {"this_property": ["Our DFT code, r²SCAN single point with Bader charges (30 atoms, 320 k-points, spin-polarised): 2.5 min on 16 vCPUs (AMD EPYC)."]}}